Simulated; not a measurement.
{"formula": "Mg10Si3O14(OH)4", "space_group": "Pnnm", "property": "relaxed structure and ground state", "method": {"name": "LDA", "program": "dft", "in_general": "The crystal is relaxed with density functional theory in a plane-wave PAW code, using LDA, the local density approximation, with spin. DFT starts from a learned potential's guess (PET-MAD or PET-OMat) where that lies near the starting structure, and from the starting structure too where the guess goes far. A few collinear magnetic orders are tried wherever a moment survives, and the relaxation keeps the starting symmetry unless such an order lowers it. All this is at 0 K, for perfectly ordered crystals, without zero-point energy, spin–orbit coupling, a Hubbard U or long-range dispersion forces.", "caveats": ["Its PAW files were made for PBE, and in tests two programs' LDA formation energies typically differed by 0.01 eV per atom, and by 0.02 in oxides."]}, "values": {"volume_Å3_per_atom": 8.6, "density_g_per_cm3": 3.42, "formation_energy_eV_per_atom": -2.828, "band_gap_eV": 5.4, "least_direct_gap_eV": 5.4, "magnetic_order": "none"}, "structure": {"cell": {"a": 5.047, "b": 13.813, "c": 8.639}, "sites": [["Mg", "4e", 0, 0, 0.3409], ["Mg", "4f", 0, 0.5, 0.3223], ["Mg", "4g", 0.335, 0.1743, 0], ["Mg", "8h", 0.1568, 0.823, 0.176], ["H", "8h", 0.0826, 0.188, 0.3995], ["Si", "2a", 0, 0, 0], ["Si", "4g", 0.0158, 0.3762, 0], ["O", "4g", 0.0091, 0.2578, 0], ["O", "4g", 0.2968, 0.5873, 0], ["O", "4g", 0.3046, 0.9208, 0], ["O", "8h", 0.0207, 0.2462, 0.3421], ["O", "8h", 0.1458, 0.0736, 0.1457], ["O", "8h", 0.1689, 0.4143, 0.1573]], "relaxed_in": "LDA", "starting_structure": "a published one from the Crystallography Open Database, whose coordinates are uncertain", "before_relaxation": {"space_group": "Pnn2", "cell": {"a": 5.109, "b": 14.024, "c": 8.733}, "sites": [["Mg", "2a", 0, 0, 0], ["Mg", "2a", 0, 0, 0.317], ["Mg", "2b", 0, 0.5, 0.3339], ["Mg", "2b", 0, 0.5, 0.9755], ["Mg", "4c", 0.1539, 0.176, 0.8383], ["Mg", "4c", 0.1642, 0.1775, 0.4873], ["Mg", "4c", 0.1721, 0.3269, 0.1572], ["H", "4c", 0.1, 0.8, 0.0625], ["H", "4c", 0.18, 0.73, 0.2125], ["Si", "2a", 0, 0, 0.6548], ["Si", "4c", 0.0141, 0.6234, 0.6574], ["O", "4c", 0.0048, 0.7402, 0.6555], ["O", "4c", 0.012, 0.7552, 0.0005], ["O", "4c", 0.022, 0.7505, 0.3174], ["O", "4c", 0.144, 0.924, 0.5094], ["O", "4c", 0.147, 0.9298, 0.8006], ["O", "4c", 0.153, 0.5855, 0.5026], ["O", "4c", 0.185, 0.5889, 0.8146], ["O", "4c", 0.1931, 0.5783, 0.1575], ["O", "4c", 0.2088, 0.9153, 0.1689]]}}, "measured": ["Measured at an unlisted temperature: a = 5.089 Å, b = 13.968 Å and c = 8.696 Å (Pacalo and Parise, American Mineralogist 77, 681, 1992; COD 9001445). That crystal was made under high pressure. The relaxed volume is 2.6% smaller. In the measured cell, the relaxed fractional coordinates put every atom but H within 0.04 Å of its measured place, and every H within 0.16 Å. A measured place of H is often rough, above all where it was found with X-rays, which hardly see H and put it too near the atom that it is bonded to.", "The calculation began from the structure of COD 9007379 (Koch-Müller et al., Physics and Chemistry of Minerals, 2005)."], "notes_on_the_results": {"notes": ["Relaxed Mg₁₀Si₃O₁₄(OH)₄: space group Pnnm, 70 atoms in the primitive cell, 8.60 Å³ per atom, 3.42 g/cm³", "The crystal began in space group Pnn2 with 70 atoms in the primitive cell, and ended within 0.03 Å of this higher symmetry.", "Neighbours: Mg1, Mg2 and Mg3 have 6 O at 1.99 to 2.24 Å [MgO₆ octahedron, uneven bonds, angles 73 to 100°]. Mg4 has 6 O at 1.94 to 2.17 Å [MgO₆ octahedron, uneven bonds, angles 75 to 100°]. H has 1 O at 0.99 Å, and faces 1 O at 1.75 Å (O–H···O 178°). Si1 has 6 O (4 at 1.78 and 2 at 1.89 Å) [SiO₆ octahedron]. Si2 has 4 O (1 at 1.64, 2 at 1.65 and 1 at 1.66 Å) [SiO₄ tetrahedron]. O1 and O6 have 1 Si at 1.64 to 1.65 Å and 3 Mg at 2.01 to 2.11 Å. O2 has 1 Si at 1.66 Å and 2 Mg at 2.10 Å. O3 has 1 Si at 1.89 Å and 5 Mg (2 at 2.13, 2 at 2.17 and 1 at 2.24 Å). O4 has 1 H at 0.99 Å and 3 Mg (1 at 1.94, 1 at 1.95 and 1 at 1.99 Å). O5 has 1 Si at 1.78 Å and 4 Mg (1 at 2.07, 2 at 2.10 and 1 at 2.11 Å). The shortest Mg–Mg distance is 2.75 Å, Mg–Si 2.94 Å and Si–Si 3.42 Å.", "DFT ends in this structure both from the starting structure and from a learned potential's guess.", "Formation energy: −2.828 eV per atom, from hcp Mg (space group P6_3/mmc), H₂ molecules, Si (space group Fd-3m) and O₂ molecules.", "Magnetism: no moments survive from a start with parallel spins.", "Band gap (LDA): 5.40 eV, direct, at Γ."]}, "run_times": {"this_calculation": ["The learned potential PET-MAD, first guess at the structure, which DFT may not use (70 atoms): 20 s on 4 vCPUs (AMD EPYC).", "LDA single point, 3 runs (70 atoms): from 15 s (60 k-points) to 20 s (16 k-points, spin-polarised) on 16 vCPUs (AMD EPYC), summing to 51 s.", "LDA relaxation, 2 runs (70 atoms): 23 s (12 k-points, 10 steps) and 35 s (16 k-points, 7 steps) on 16 vCPUs.", "LDA single point with band energies, 2 runs (70 atoms, 16 k-points): 9 s (bands at 5 k-points) and 26 s (bands at 46 k-points) on 16 vCPUs (AMD EPYC).", "Together these used 40 vCPU-minutes."]}}